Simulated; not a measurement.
{"formula": "C26H32N10NiS2", "space_group": "P-1", "property": "magnetic ground state among collinear orders", "method": {"name": "r²SCAN+rVV10", "program": "dft", "known_error": "On insulators without a U in our tests, it told rightly whether a magnet has a net moment or is an antiferromagnet in 124 of 135, missed measured ordered moments by 0.4 μB on average, and gave an order to 9 of 22 that really have none. Its competing phases and elements may have used any of our builds. Put on one zero, their energies agreed within 0.13 meV per atom in nine of ten, but about one magnetic run in fifty ended in another state."}, "notes": ["The moments are spins alone, and a site's is that within a sphere whose radius is about 0.4 of its atom's shortest bond.", "A label such as N2 counts that element's sites, in the structure's order.", "Without a U, the gap in r²SCAN+rVV10 of a compound with moments on an open d shell can be several times too narrow."], "caution": "Some of these results are doubtful; see the notes after them.", "values": {"magnetic_order": "ferromagnetic", "kind_of_order_is_decided_in_this_method": false, "net_moment_μB_per_formula_unit": 2.0, "magnetisation_T": 0.033, "site_moments_μB": {"Ni": 1.65, "N2": 0.04, "N4": 0.04}}, "structure": {"cell": {"a": 8.449, "b": 9.304, "c": 10.256, "alpha": 70.46, "beta": 67.9, "gamma": 87.84}, "sites": [["Ni", "1a", 0, 0, 0], ["C", "2i", 0.0742, 0.2716, 0.0995], ["C", "2i", 0.1108, 0.2838, 0.7081], ["C", "2i", 0.1263, 0.0751, 0.6581], ["C", "2i", 0.1969, 0.1918, 0.5236], ["C", "2i", 0.2506, 0.478, 0.448], ["C", "2i", 0.2611, 0.8613, 0.4173], ["C", "2i", 0.3137, 0.8055, 0.9361], ["C", "2i", 0.2982, 0.9365, 0.2536], ["C", "2i", 0.3729, 0.8526, 0.4817], ["C", "2i", 0.3842, 0.0464, 0.876], ["C", "2i", 0.4366, 0.4851, 0.352], ["C", "2i", 0.4989, 0.5312, 0.2032], ["C", "2i", 0.4893, 0.8282, 0.8692], ["N", "2i", 0.0708, 0.1864, 0.0377], ["N", "2i", 0.0726, 0.1337, 0.7722], ["N", "2i", 0.1856, 0.3239, 0.5569], ["N", "2i", 0.2501, 0.9427, 0.9399], ["N", "2i", 0.4684, 0.0181, 0.1679], ["H", "2i", 0.0898, 0.3654, 0.7657], ["H", "2i", 0.112, 0.954, 0.68], ["H", "2i", 0.1291, 0.811, 0.4853], ["H", "2i", 0.1749, 0.5121, 0.3783], ["H", "2i", 0.2307, 0.5546, 0.5124], ["H", "2i", 0.2533, 0.1939, 0.4097], ["H", "2i", 0.2054, 0.0179, 0.2357], ["H", "2i", 0.2301, 0.7008, 0.9812], ["H", "2i", 0.2841, 0.8515, 0.2052], ["H", "2i", 0.3341, 0.7959, 0.6018], ["H", "2i", 0.3796, 0.1671, 0.8593], ["H", "2i", 0.4152, 0.566, 0.1421], ["H", "2i", 0.3652, 0.4648, 0.8622], ["H", "2i", 0.4135, 0.2491, 0.1521], ["H", "2i", 0.5053, 0.9025, 0.4188], ["H", "2i", 0.5212, 0.4467, 0.412], ["S", "2i", 0.0804, 0.3858, 0.1881]], "relaxed_in": "r²SCAN+rVV10", "starting_structure": "a measured one from the Crystallography Open Database"}, "ground_state": {"method": "r²SCAN+rVV10", "program": "dft", "energy_above_hull_meV_per_atom": 226}, "notes_on_the_results": {"notes": ["Its volume ends 7% smaller than in the measured structure from which it began. The calculation leaves out thermal and zero-point expansion.", "The magnetic order is undecided, since the lowest states are too close to rank with confidence. One of them has opposed spins and no net moment, and the values are for another. The spins lie 8.4 Å or more apart and hardly couple, so they would be paramagnetic at all but the lowest temperatures.", "This is the lowest state found from nine collinear starts. With the full k-points, and relaxed only where that promised a gain, the best other state, in which the share of Ni–Ni pairs that are opposed is all at 8.45 Å, all at 9.30 Å and none at 10.26 Å, lies within 0.1 meV per Ni of it.", "Removing the spin costs 1.9 eV with no atom moved, so that wasn't relaxed."]}}